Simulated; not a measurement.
{"formula": "TaMnP", "space_group": "Pnma", "property": "magnetic moments under pressure", "method": {"name": "r²SCAN, from cells of slightly less and more volume with the shape and atoms relaxed, at 0 K", "program": "dft", "known_error": "In our tests of r²SCAN on three strongly magnetic metals, the net moment's fall with pressure was within 12% of the measured one in two of them, but three times too small in YFe₂, and in 29 crystals whose d ln m/d ln V was 1 or more, another meta-GGA found no magnetic order in half, and typically differed by a factor of two in the rest."}, "notes": ["r²SCAN can give V, Cr or Mn moments that are too large, or that the real metal lacks, and may then make it far too soft. In one test, on ten metals in which a third or more of the atoms were of those elements and had at least 1 μB, three bulk moduli were 24 to 43% below the measured ones, and the rest within 18%.", "The values leave out spin–orbit coupling.", "The remaining notes are on the crystal's structure and ground state.", "r²SCAN can give a metal moments that are too large, or that the real one lacks, and can choose the wrong order."], "values": {"log_moment_slope_with_log_volume": 2.39, "hydrostatic_bulk_modulus_GPa": 199}, "structure": {"cell": {"a": 6.187, "b": 3.489, "c": 7.361}, "sites": [["Ta", "4c", 0.033, 0.25, 0.1664], ["Mn", "4c", 0.1398, 0.25, 0.5614], ["P", "4c", 0.2676, 0.25, 0.8673]], "relaxed_in": "r²SCAN", "starting_structure": "a calculated one from the Materials Project"}, "ground_state": {"method": "r²SCAN", "program": "dft", "energy_above_hull_meV_per_atom": 0, "magnetic_order": "antiferromagnetic"}, "notes_on_the_results": {"notes": ["With 2% less and more volume (steps of 0.02 in ln V), and the shape and atoms relaxed, in the same magnetic order, the pressure changes by +4.17 and −3.78 GPa, which is a bulk modulus of 199 GPa. Each 1% of volume changes a by 0.30%, b by 0.26% and c by 0.44%.", "The integral of the spin density's size, which is 0.93 μB per atom, changes by −4.88% when squeezed and by +4.69% when stretched, so d ln m/d ln V is 2.39."]}, "run_times": {"this_property": ["r²SCAN relaxation in a fixed cell, 6 runs (12 atoms, 540 k-points, spin-polarised): from 32 s to 68 s (both of those: 3 steps) on 16 vCPUs, summing to 4.2 min."]}}